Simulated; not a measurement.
{"formula": "Y4RhSeS2", "space_group": "P2/m", "property": "optical response and colour of a metal", "method": {"name": "r²SCAN", "program": "dft", "known_error": "In our tests on 21 metals, its reflectance near 633 nm missed the measured one by 4 percentage points in the median, but by 19 to 28 in copper, TiN and AuAl₂, and in an earlier test by 38 in VN."}, "notes": ["The spectrum is that of independent particles, without local fields or spin–orbit coupling. The free electrons' damping isn't calculated, but taken as 0.1 eV. The transitions between bands are smeared by 0.1 eV, and their lifetimes, which would smooth peaks and dips, are left out.", "A reflectance is a flat surface's at normal incidence, and the colour is that of its mirror reflection in daylight. They and ε are means over polarisations. The film is free-standing and has that mean ε, and the sunlight is AM1.5G. The sphere is far smaller than the wavelength, and a value for a range is a mean over photon energy. The dip is the lowest clear local minimum from 390 to 750 nm, and its place is only rough.", "The lowest plasmon is taken as the first energy at which ε₁ rises through zero with an ε₂ under 2, or under 5 if that zero is sharp. The strongest peak of energy loss can lie far higher. Over 8 eV ε₁ often grazes zero, so the plasmon can be many eV wide, and another zero could have counted. Its energy hasn't been tested against measurement."], "structure": {"cell": {"a": 6.983, "b": 3.939, "c": 6.99, "beta": 109.1}, "sites": [["Y", "2m", 0.2554, 0, 0.7643], ["Y", "2n", 0.2419, 0.5, 0.2333], ["Rh", "1a", 0, 0, 0], ["Se", "1f", 0, 0.5, 0.5], ["S", "1e", 0.5, 0.5, 0], ["S", "1g", 0.5, 0, 0.5]], "relaxed_in": "r²SCAN", "starting_structure": "a calculated one from the Alexandria database"}, "values": {"unscreened_plasma_energy_of_free_electrons_eV": 2.91, "least_unscreened_plasma_energy_over_polarisations_eV": 2.47, "polarisation_of_plasmon_and_onset": "in the direction in which the crystal conducts best", "lowest_plasmon_eV": 12.39, "interband_onset_eV": null, "reflectance_percent": {"450 nm": 36, "550 nm": 36, "633 nm": 28, "650 nm": 26}, "permittivity_at_633_nm": {"ε1": 6.5, "ε2": 5.5}, "dip_in_reflectance": {"wavelength_nm": 670, "reflectance_percent": 25}, "interband_ε2": {"0.5 eV": 45, "0.75 eV": 25, "1 eV": 13, "1.25 eV": 7.6, "1.5 eV": 5.0, "2 eV": 6.0, "3 eV": 6.7, "5 eV": 7.9}, "colour_CIELAB": {"L*": 66, "a*": -8, "b*": -1, "C*": 8}, "sunlight_absorbed_by_an_opaque_piece_percent": 56, "daylight_through_a_10_nm_film_percent": 43, "width_of_hyperbolic_range_eV": 0.0, "absorption_of_a_small_sphere_in_water_um2_per_um3": {"400 to 700 nm": 18, "700 to 1350 nm": 14}, "mean_interband_ε2_from_800_to_2500_nm": 17}, "ground_state": {"method": "r²SCAN", "program": "dft", "energy_above_hull_meV_per_atom": 52, "magnetic_order": "none"}, "notes_on_the_results": {"notes": ["The free electrons' plasma energy is 2.91 eV (3.2 along b, 3.0 at 49° from c and 2.5 at 29° from a). The plasmon is given for light polarised in the direction in which the crystal conducts best. That polarisation's ε₁ first rises through zero at 1.73 eV, but with an ε₂ of 6.7 that is too damped to count as a plasmon. The lowest zero that is sharp, or has little loss, is the plasmon at 12.39 eV.", "Up to 8 eV, the mean ε₂ of the transitions between bands has local peaks of 11 at 2.4 eV and 8.4 at 5.6 eV. For light polarised in the direction in which the crystal conducts best, the ε₂ of the transitions between bands is already over 1 at 0.3 eV, the lowest energy that is looked at, so no onset is given. A clear window, in which it stays under 1 just above the plasmon, is looked for only where the plasmon lies under 5 eV.", "At 633 nm, depending on the polarisation, the reflectance runs from 24 to 32%, a contrast of 8 points.", "Between 0.5 and 5 eV, a small sphere of it in water absorbs with its most prominent peak at 1.43 eV, where its cross-section for each volume is 26 μm² per μm³ and ε is −3.1 + 3.3i for the polarisation that absorbs most. By 5 eV that cross-section has risen further, to 33. The sphere's plasmon needs ε₁ near −3.5 and a small ε₂.", "From 5.92 eV to 7.46 eV, ε₁ is negative for one polarisation and positive for another, and that is the widest of several such stretches. But to count as hyperbolic it has to be larger in size than ε₂ in both, and no such range is 0.05 eV wide. Within that stretch it comes nearest at 6.85 eV, where ε is −1.4 + 6.4i along b and 1.3 + 6.0i at 13° from a."]}, "run_times": {"this_property": ["r²SCAN single point with independent-particle optics (8 atoms, 336 k-points, 168-point k-mesh for the optics, 123 bands, k·p interpolation between the k-points): 54 s on 4 vCPUs (AMD EPYC)."]}}